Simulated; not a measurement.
{"material": "amorphous Al₈₅La₁₅ oxide", "nominal_atomic_percent": {"Al": 34.0, "La": 6.0, "O": 60.0}, "how_its_cells_were_made": "The learned potential PET-MAD-S 1.6 cooled 6 melts of about 100 atoms (starting temperature 3100 to 3700 K) at 68 to 81 K/ps, with its pressure corrected to DFT's, to 45% of their starting temperature, and then to 300 K in a few ps. VASP, in r²SCAN+rVV10 without spin, then relaxed each glass's atoms and volume at 0 K. Springs kept the hot anions from pairing. So fast a quench leaves more disorder than a real glass has, and the composition may really crystallise or unmix.", "cells": 6, "density": {"method": "The volume that VASP's r²SCAN+rVV10 gave after the learned potential's quench.", "known_error": "It was 4% from the measured density (root mean square) in 45 oxide glasses and dense films.", "g_per_cm3": 3.78}, "thermal_conductivity": {"method": "Calculated by the harmonic theory of Allen and Feldman, in r²SCAN+rVV10 without spin, by our plane-wave PAW DFT code. That relaxed each cell's atoms again at its volume, to 0.003 eV/Å, and found its force constants by perturbation theory, at 500 eV and Γ. They were interpolated to 4×4×4 wavevectors, with the long-ranged forces of the Born charges. A mode's diffusivity sums its couplings to the others by the heat flux, and we gave that sum's delta function a Gaussian's standard deviation of 1.4 meV, which is four spacings of the lower half of the modes. The modes have Bose–Einstein statistics, and the structure is frozen at every temperature. Anharmonicity, the long free paths of sound waves, any electrons' heat and a film's interfaces are left out.", "known_error": "It usually reads low, and it failed its check on films. For about 55 bulk oxide glasses at room temperature, it gave a median 0.8 of the measured value, and 0.65 to 1.1 for eight in ten. About a quarter of those were measured as diffusivities, which we multiplied by our own heat capacities. For 19 oxide and nitride films the median was 0.8 too, but that range was 0.5 to 1.6, and it predicted the changes between one laboratory's films no better than assuming none. In–Zn and In–Ga–Zn oxides read 0.45 to 0.75, and no oxide of Hf or Zr could be checked. Other temperatures are nearly unchecked, and the cold values can be much lower still, as Si₃N₄'s was at 100 K.", "numerical_tests": "In tests on three to fourteen oxide cells each, other k-points, a higher cutoff or HSE06 moved the value at 300 K by under 2%. Twice the atoms moved Al₂O₃'s by 2%, and SiO₂'s by −1 ± 8%. VASP's force constants, with our own sum, agreed within 3% in two cells.", "at_300_k_w_per_m_k": 1.16, "its_standard_error_over_the_cells": 0.02, "by_cell_at_300_k_w_per_m_k": {"1": 1.12, "2": 1.08, "3": 1.22, "4": 1.23, "5": 1.11, "6": 1.18}, "thermal_diffusivity_at_300_k_mm2_per_s": 0.496, "by_temperature_w_per_m_k": {"100 K": 0.46, "150 K": 0.715, "200 K": 0.91, "250 K": 1.05, "300 K": 1.16, "400 K": 1.29, "500 K": 1.37, "600 K": 1.42}}, "minimum_thermal_conductivity": {"method": "Cahill and Pohl's formula, for comparison, with the speeds of sound from Voigt's averages of VASP's r²SCAN+rVV10 elastic constants. For those a learned potential proposed how the ions follow a strain.", "known_error": "For about 75 oxides and nitrides, the value at 300 K was a median 1.0 times the measured one, and 0.7 to 1.6 for eight in ten. Such cells' Young's moduli average about a fifth under the measured ones, so the speeds are probably a tenth low.", "longitudinal_and_transverse_speeds_km_per_s": [6.76, 3.59], "at_300_k_w_per_m_k": 1.2, "at_high_temperature_w_per_m_k": 1.5}, "thermodynamics": {"method": "Our harmonic sums over the same r²SCAN+rVV10 modes of our DFT code, at constant volume.", "known_error": "They weren't checked against measurements. They leave out anharmonicity, expansion, the glass transition and the configurational entropy.", "heat_capacity_j_per_g_k": {"100 K": 0.205, "150 K": 0.337, "200 K": 0.451, "250 K": 0.544, "300 K": 0.617, "400 K": 0.717, "500 K": 0.778, "600 K": 0.816}, "vibrational_entropy_at_300_k_j_per_k_and_mole_of_atoms": 15.2, "zero_point_energy_mev_per_atom": 85.2}, "vibrations": {"method": "Our sums over the same harmonic r²SCAN+rVV10 modes and Allen–Feldman diffusivities of our DFT code, with the cells pooled. A participation ratio is 1 where all atoms share a mode's energy equally.", "known_error": "They weren't checked against measurements. In four cells of various glasses, VASP's wavenumbers agreed within about 5 cm⁻¹ (root mean square). So small a cell describes the lowest band poorly, and overstates a localised mode's participation ratio.", "columns": ["per cent of the modes", "their mean diffusivity in mm²/s", "per cent of the conductivity at 300 K", "their mean participation ratio at Γ", "per cent of the infrared intensity at Γ, by the Born charges of every cell"], "by_wavenumber_per_cm": {"0 to 100": [5.0, 0.719, 10.8, 0.12, 1.0], "100 to 200": [12.4, 0.567, 20.1, 0.38, 3.8], "200 to 300": [14.6, 0.586, 22.8, 0.49, 5.8], "300 to 400": [14.5, 0.544, 18.9, 0.49, 10.8], "400 to 500": [12.1, 0.473, 11.9, 0.45, 11.6], "500 to 600": [10.5, 0.368, 6.7, 0.39, 13.7], "600 to 700": [9.9, 0.286, 4.0, 0.34, 18.9], "700 to 800": [9.4, 0.239, 2.6, 0.25, 16.4], "800 to 900": [7.7, 0.241, 1.6, 0.2, 13.6], "900 to 1000": [3.7, 0.2, 0.5, 0.09, 4.1], "1000 to 1100": [0.2, 0.045, 0.0, 0.02, 0.3]}}, "dielectric_response": {"method": "Perturbation theory in r²SCAN+rVV10 by our DFT code, on a shifted 2×2×2 mesh, with the ions' part from the harmonic modes at Γ. One soft mode can dominate that part in a cell, so these are medians over every cell.", "known_error": "These weren't themselves checked against measurements. In 356 oxide cells both constants were a median 2% above those of a method in VASP, whose static constant erred by about 25% against measured oxides. That one was 1.6 to 1.8 times too high for five of nine films with much La or Zr, and only 0.4 to 0.6 of the four highest measured constants, those of Nb₂O₅, SrTa₂O₆, LaLuO₃ and a bismuth borate.", "electronic_dielectric_constant": 3.03, "static_dielectric_constant": 11.0, "mean_born_charges_e": {"Al": 2.73, "La": 3.93, "O": -1.94}}, "run_times": ["r²SCAN+rVV10 relaxation, perturbation theory with a field and Allen–Feldman sums in our DFT code, 6 runs (100 atoms): 333 to 459 s each on 16 vCPUs (AMD EPYC)."]}